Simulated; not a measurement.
{"formula": "Hf3N4", "space_group": "C2/m", "property": "point defect", "of": {"defect": "S on N's site", "site": ["N", "4i", 0.1547, 0, 0.3401]}, "method": {"name": "r²SCAN supercell at one k-point, searched from several starting structures in PBEsol, corrected for its size, and set against HSE06's band edges", "program": "VASP 6.6.1, with our DFT code for the band edges and the permittivity, and pydefect 0.10.1 for the correction"}, "notes": ["Charges from +1 to −1 were calculated, in a supercell of 63 atoms whose images lie 9.6 Å apart. There, at one mean-value k-point, away from Γ, VASP relaxed eleven defect structures with PBEsol, and then, with r²SCAN, the best at each charge that the defect held. A relaxation stops, often at its first step in the second functional, once it is predicted to gain under 4 meV more in the first or 8 meV in the second, and that gain is counted. One that runs out of steps may have up to 50 meV left. The size correction (after Kumagai and Oba) uses a static permittivity of 31 to 64 by axis. Of two sites it is on the one that is lowest at a charge of +1, by 0.02 eV in PBEsol. Its other charges were started only there, and on another site its levels may differ.", "Only the nearest neighbours are listed, so longer bonds may be left out.", "The remaining notes are on the crystal's structure and ground state.", "The gap in r²SCAN is typically 20 to 30% too narrow, by our tests."], "caution": "Some of these results are doubtful; see the notes after them.", "values": {"host_band_gap_eV": 1.89, "stable_charges": [1, 0], "further_charges_may_be_stable": true, "transition_levels": [{"charges": "+1/0", "above_valence_band_eV": 1.88, "below_conduction_band_eV": 0.0, "kind": "shallow donor"}], "formation_energy_with_fermi_level_at_valence_band_top_eV": {"+1": -0.03, "0": 1.85}, "formation_energy_with_fermi_level_in_mid_gap_eV": 0.91, "growth_for_these_energies": {"favours_the_defect": "most", "chemical_potentials_from_elements_at_0_K_eV": {"S": -2.24, "N": -1.52}, "in_equilibrium_with": ["solid Hf₇N₈ from OQMD", "solid Hf₂N₂S (structure by analogy)"]}}, "structure": {"cell": {"a": 10.579, "b": 3.201, "c": 5.631, "beta": 105.48}, "sites": [["Hf", "2a", 0, 0, 0], ["Hf", "4i", 0.2272, 0, 0.7262], ["N", "4i", 0.1547, 0, 0.3401], ["N", "4i", 0.3799, 0, 0.1098]], "relaxed_in": "r²SCAN", "starting_structure": "a calculated one from the Open Quantum Materials Database"}, "ground_state": {"method": "r²SCAN", "program": "our DFT code", "energy_above_hull_meV_per_atom": 0, "magnetic_order": "none"}, "notes_on_the_results": {"notes": ["Aligned by the mean electrostatic potential, HSE06's valence-band top lies 0.43 eV below r²SCAN's, and its conduction-band bottom 0.12 eV above r²SCAN's, whose gap is 1.33 eV with the supercell's settings. These values leave out spin–orbit coupling, which hardly changes the ground state's gap. Unless it is said below, a deep level stays put while those edges move, so its depth changes by that edge's shift.", "The level (+1/0) is shallow: no deeper state of its electron was found by a search that began in PBEsol, and a hydrogen-like model with a calculated band mass of 0.55 free-electron masses binds it by under 0.01 eV.", "At a charge of +1, it has 4 Hf at 2.37 to 2.63 Å, where N had 4 Hf at 2.10 to 2.16 Å, and lies 0.6 Å off the site.", "At a charge of −1 the extra electrons spread widely from each of the search's usual starting structures that settled in PBEsol, whose conduction band lies too low. So four distorted starting structures were relaxed again at a k-point where that band lies 0.56 eV higher. None gave a settled structure with those electrons localised in the gap. A DX centre isn't ruled out.", "N₂ is taken as no richer than at 1000 K and 1 bar, and all else is at 0 K. With the Fermi level less than 0.03 eV above the valence-band top its energy is below zero, so it would form until it had pushed the Fermi level back. The supercell's shape and volume were held, and the strain around this S reaches its images, so the formation energies may be too high or too low."], "on_the_method": {"known_error": "Twenty donors' levels were 0.15 eV from measured ones on average, but the seven deeper than 0.1 eV were 0.4 off and the worst 1.4; formation energies were 0.5 eV off for Schottky and Frenkel pairs, nearly all in halides, and a like calculation of neutral oxygen vacancies was 0.8 eV off."}}, "run_times": {"this_property": ["Our DFT code, r²SCAN single point (7 atoms, 108 k-points): 7 s on 4 vCPUs (Intel Xeon).", "Our DFT code, HSE06 single point with band energies (7 atoms, 196 k-points, bands at 4 k-points): 2.3 min on 16 vCPUs (Intel Xeon).", "Our DFT code, r²SCAN single point with band energies (7 atoms, 225 k-points, bands at 4 k-points): 10 s on 4 vCPUs (Intel Xeon).", "Our DFT code, r²SCAN DFPT Γ-point phonons, permittivity and Born charges with their ground state (7 atoms, 240 k-points, further k-points of its own for the field's response): 59 s on 16 vCPUs (AMD EPYC).", "pydefect, finite-size charge corrections, 10 runs: 2 to 3 s each on 4 vCPUs, summing to 29 s.", "Its runs, timed or not, include those on the perfect crystal, and any on an element, but not those behind its hull of competing phases."]}}